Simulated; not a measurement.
{"formula": "Li3Er2YSe6", "space_group": "C2/m", "property": "refractive index and optical absorption", "method": {"name": "r²SCAN by independent particles, moved to HSE06's gap, without excitons, local fields, phonons or spin–orbit coupling", "program": "our DFT code", "known_error": "We have no test with 4f electrons held in the core, and in our tests on 54 other crystals with direct gaps over 1.2 eV, it missed the refractive index measured below the gap by 3% on average."}, "notes": ["The 4f electrons of Er are held in the core, so every transition from or to them is missing, and the real crystal can absorb light below these onsets.", "The onsets share the error of HSE06's gap. In our tests on six semiconductors with 4f electrons in the core, HSE06's gap was narrower than the measured one, mostly an edge of absorption, by 0.35 eV on average and by up to 0.6.", "Coordinates of k are in the reciprocal axes of the conventional cell.", "The remaining notes are on the crystal's structure and ground state.", "Er is calculated as trivalent, with its 4f electrons held in the core, so their moment and levels are left out. Its PAW file is pslibrary's, regenerated with an added f projector that was set by agreement with VASP.", "The gap in r²SCAN is usually too narrow, but the 4f levels that are left out, above all Pr's and Tb's, can really lie inside a wide gap, and make the real one narrower still."], "caution": "Some of these results are doubtful; see the notes after them.", "structure": {"cell": {"a": 6.987, "b": 12.101, "c": 6.886, "beta": 109.77}, "sites": [["Li", "2a", 0, 0, 0], ["Li", "4g", 0, 0.333, 0], ["Er", "4h", 0, 0.1666, 0.5], ["Y", "2d", 0, 0.5, 0.5], ["Se", "4i", 0.2474, 0, 0.7504], ["Se", "8j", 0.2486, 0.168, 0.25]], "relaxed_in": "r²SCAN", "starting_structure": "a calculated one from the Alexandria database"}, "values": {"refractive_index_at_long_wavelengths": 2.45, "electronic_permittivity": 6.03, "refractive_index_at_589_nm": 2.62, "refractive_index_at_589_nm_by_polarisation": {"perpendicular to the ab plane": 2.52, "along a": 2.66, "along b": 2.66}, "birefringence_at_long_wavelengths": 0.104, "birefringence_at_589_nm": 0.143, "abbe_number": null, "onset_of_direct_absorption_at_1_per_μm_eV": 3.6, "onset_above_band_gap_eV": 1.18, "onset_of_direct_absorption_at_10_per_μm_eV": 3.65, "direct_absorption_at_589_nm_per_μm": 0, "efficiency_of_an_ideal_solar_cell_0.5_μm_thick_by_direct_absorption_percent": 0.6}, "ground_state": {"method": "r²SCAN", "program": "our DFT code", "energy_above_hull_meV_per_atom": 0, "magnetic_order_without_4f_moments": "none"}, "notes_on_the_results": {"notes": ["Every transition is moved up by 0.43 eV, which makes the least direct gap 3.01 eV, as in HSE06. The band gap in HSE06 is 2.42 eV, and without phonons nothing is absorbed between the two.", "The transition across r²SCAN's least direct gap, at a point near k = (0.01, 0.76, 0), is forbidden or nearly so: its Kane energy 2|p|²/m is under 0.01 eV. The first transition at that point whose mean Kane energy is 1 eV or more lies 0.71 eV higher.", "Direct absorption that is under 1 per μm, but can still matter in a thick piece, begins at the least direct gap of 3.01 eV.", "The polarisations' onsets lie close together: their spread, from where one reaches 1 per μm to where all do, is 0.01 eV.", "Up to 10 eV, the mean ε₂, smoothed by 0.1 eV, has peaks of 13 at 4.1 eV and 10 at 6.4 eV.", "The mean index rises by 0.1418 from 656 to 486 nm, for an Abbe number of 11.4, which doesn't count, since with phonons the crystal would absorb some of that light across its indirect gap.", "Sunlight (AM1.5G) offers 7.2 mA/cm² above the band gap of 2.42 eV, of which a film 500 nm thick on a mirror, with no reflection at its front, absorbs 0.3 by direct transitions. With only the radiative loss of a perfect absorber with that gap, a film's efficiency would be 0.6%. With so indirect a gap a real film also absorbs with a phonon's help, as silicon does, and could be far more efficient."]}, "run_times": {"this_property": ["Our DFT code, HSE06 single point with band energies (12 atoms, 36 k-points, bands at 3 k-points): 2.2 min on 16 vCPUs (Intel Xeon).", "Our DFT code, r²SCAN single point with independent-particle optics (12 atoms, 4×4×4 k-mesh, 136 bands, k·p interpolation between the k-points): 2.8 min on 4 vCPUs (Intel Xeon).", "Our DFT code, r²SCAN single point with independent-particle optics (12 atoms, 4×4×4 k-mesh, 1 k-point for the optics, 39 empty bands): 33 s on 4 vCPUs (Intel Xeon).", "Together these used 48 vCPU-minutes."]}}